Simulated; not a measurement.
{"material": "RhSi on ZnSe(110)", "family": "semiconductors under one contact", "design": {"semiconductor": "ZnSe", "face": "(110)", "contact": "RhSi"}, "name": "RhSi on ZnSe(110)", "semiconductor": "ZnSe", "semiconductor_face": "(110)", "contact": "RhSi", "contact_structure": "FeSi type", "contact_space_group": "P2_13", "spin": "none, so any magnetic order is left out", "terminating_element": null, "segregated_element": null, "method": "Periodic cells of alternating semiconductor and contact, each with two interfaces and its own orientation of the contact, which takes the strain. The learned potential PET-MAD chose each cell's endings and arrangement. Our DFT code then relaxed all but the semiconductor's middle in r²SCAN (PAW, 480 eV). A barrier joins r²SCAN's Fermi level to the bulk's HSE06 band edges through the electrostatic potential in that middle, with spin–orbit coupling in the valence edge. It and the interface energy are means of the cell's two interfaces. The interface energy is against the bulk semiconductor and the strained contact, whose strain energy is the learned potential's, at the chemical potentials given, which are in the middle of any range that is left free, and against the pure element for any added atoms. That with no reservoir has each cell at the potentials that favour it least, of those that the two crystals allow. A relaxation has settled once its forces are under 0.12 eV/Å and the next step promises under 0.03 eV, or once they are under 0.35 eV/Å and two steps have gained under 0.03 eV.", "check_against_measurements": {"summary": "The calculated electron barriers were compared with 84 published values, for cleanly laid metals and a few silicides on 16 semiconductors, and their difference between two semiconductors under one contact was 0.42 eV off (root mean square), or 0.38 eV without two partly finished cases. Diamond, SiC, GaN and ZnO were then set aside, as their barriers had been 0.6 to 1.2 eV off in separate checks of changing the contact, and on the other eleven it was 0.30 eV off, against 0.58 eV for predicting none, with barriers that were 0.16 eV too low on average, and nearly 0.4 eV on ZnS, ZnTe and CdTe. The difference between two contacts on one III–V crystal was worse than predicting none, and so was that between two nitrides or other such compounds on Si or Ge. On Ge, counting a later comparison, six of the seven contacts that were calculated under 0.35 eV measure 0.49 to 0.60. The ordered alloys, InAs, GaSb, AlSb, AlP, BP, BAs, BeTe, CdSe, the polar faces of CdS, compound contacts on any of these but Si and Ge, hole barriers, interface energies and the effect of changing the face are unchecked.", "properties": {"electron barrier": {"bar": "missed, with an error in a change of 0.42 eV, against a bar of 0.40 and 1.50 for predicting no change, once two partly finished cases are counted", "least_change_taken_as_resolved": "0.45 eV"}}, "failed": {"a barrier's change between two contacts on one III–V crystal": "an error in a change of 0.22 eV, against a bar of 0.40 and 0.17 for predicting no change", "a barrier's change between two nitrides or other such compounds on Si or Ge": "an error in a change of 0.36 eV, against a bar of 0.40 and 0.26 for predicting no change"}}, "notes": ["every interface is clean and at 0 K; the search lets the outer 3 to 4 Å of each crystal mix, which for a reactive metal can take up most or all of the contact, as that may be only 11 Å thick", "the search is short and can miss the lowest arrangement, and the barriers have no image lowering or band bending", "the k-mesh is shifted to leave out the zone's centre, so states at a band's very edge aren't sampled; a negative barrier means that the Fermi level lies in the band, and its size is rough", "VASP supplied the band edges' small steps from the k-mesh to the true extrema, and the spin–orbit shift"], "electron_barrier_eV": 1.03, "hole_barrier_eV": 1.26, "hse06_band_gap_eV": 2.29, "interface_energy_J_per_m2": 1.61, "interface_energy_with_no_reservoir_J_per_m2": 1.8, "values_are": "means over the cells", "cells_without_a_result": 0, "barrier_standard_error_eV": 0.09, "barrier_standard_error_is": "from the difference between a cell's two interfaces", "chemical_potentials_against_the_elements_eV": {"Zn": -0.85, "Se": -0.85, "Rh": -0.81, "Si": -0.81}, "cells": [{"contact_face": "(110)", "contact_strains_percent": [-1.2, -1.2], "area_angstrom2": 90.8, "formula": "Rh48Se52Si47Zn49", "electron_barrier_eV": 1.12, "hole_barrier_eV": 1.17, "interface_energy_J_per_m2": 1.57, "rough_electron_barriers_at_the_semiconductors_upper_and_lower_faces_from_the_field_in_its_middle_eV": [1.03, 1.21], "k_mesh": [4, 2, 1], "largest_force_eV_per_angstrom": 0.029, "relaxation_settled": true, "thickest_mixed_layer_angstrom": 0.0, "contact_atoms": 95, "contact_atoms_over_3.6_angstrom_from_the_semiconductors": 70, "structure_from_the_learned_potential": {"lattice_angstrom": [[8.015, 0.0, 0.0], [0.0, 11.334, 0.0], [0.574, 0.447, 39.667]], "species": ["Si", "Si", "Si", "Rh", "Rh", "Rh", "Si", "Si", "Si", "Rh", "Rh", "Rh", "Rh", "Rh", "Rh", "Si", "Si", "Si", "Rh", "Rh", "Rh", "Si", "Si", "Se", "Se", "Zn", "Zn", "Se", "Se", "Se", "Se", "Se", "Se", "Zn", "Zn", "Zn", "Zn", "Zn", "Zn", "Zn", "Zn", "Se", "Se", "Se", "Se", "Se", "Se", "Se", "Se", "Zn", "Zn", "Zn", "Zn", "Se", "Se", "Se", "Se", "Zn", "Zn", "Zn", "Zn", "Se", "Se", "Se", "Se", "Zn", "Zn", "Zn", "Zn", "Se", "Se", "Se", "Se", "Zn", "Zn", "Zn", "Zn", "Se", "Se", "Se", "Se", "Zn", "Zn", "Zn", "Zn", "Se", "Se", "Se", "Se", "Zn", "Zn", "Zn", "Zn", "Se", "Se", "Se", "Se", "Zn", "Zn", "Zn", "Zn", "Se", "Se", "Se", "Se", "Zn", "Zn", "Zn", "Zn", "Zn", "Zn", "Se", "Zn", "Zn", "Se", "Se", "Se", "Se", "Se", "Se", "Zn", "Zn", "Se", "Zn", "Si", "Si", "Si", "Si", "Rh", "Si", "Rh", "Rh", "Si", "Rh", "Rh", "Rh", "Rh", "Rh", "Rh", "Si", "Si", "Si", "Rh", "Rh", "Rh", "Si", "Si", "Si", "Si", "Si", "Si", "Si", "Si", "Si", "Rh", "Rh", "Rh", "Rh", "Rh", "Rh", "Rh", "Rh", "Rh", "Rh", "Rh", "Rh", "Si", "Si", "Si", "Si", "Si", "Si", "Si", "Si", "Si", "Si", "Si", "Si", "Rh", "Rh", "Rh", "Rh", "Rh", "Rh", "Rh", "Rh", "Rh", "Rh", "Rh", "Rh", "Si", "Si", "Si", "Si", "Si", "Si"], "cartesian_positions_angstrom": [[4.005, 2.902, -16.072], [1.324, 6.681, -16.043], [6.682, 10.426, -16.014], [2.157, 4.402, -15.491], [7.455, 8.188, -15.463], [4.825, 0.522, -15.448], [6.665, 5.844, -15.336], [4.072, 9.568, -15.246], [1.352, 2.158, -15.102], [2.159, 11.273, -14.83], [7.495, 3.672, -14.685], [4.805, 7.362, -14.698], [4.804, 4.572, -14.568], [2.108, 8.395, -14.584], [7.474, 0.788, -14.565], [0.447, 9.97, -13.894], [5.795, 2.265, -13.889], [2.956, 6.066, -13.822], [0.539, 6.164, -13.749], [3.466, 2.328, -13.729], [5.988, 9.735, -13.589], [3.818, 11.444, -13.249], [6.633, 7.473, -13.228], [3.854, 4.434, -12.201], [8.009, 4.332, -12.17], [1.556, 7.933, -12.118], [1.813, 2.816, -11.878], [4.141, 9.839, -11.725], [7.857, 9.797, -11.668], [5.997, 7.098, -10.228], [6.039, 1.648, -10.18], [2.043, 1.391, -9.955], [1.976, 6.986, -9.944], [7.897, 5.627, -9.98], [4.077, 5.713, -9.896], [4.224, 11.463, -9.866], [7.918, 0.212, -9.852], [6.015, 8.424, -8.1], [6.018, 2.778, -8.051], [1.99, 2.849, -7.995], [1.995, 8.528, -8.009], [7.987, 9.915, -8.016], [4.017, 4.224, -8.001], [7.995, 4.233, -8.001], [4.032, 9.9, -7.995], [6.011, 7.084, -6.011], [6.011, 1.417, -6.011], [2.004, 7.084, -6.011], [2.004, 1.417, -6.011], [0.0, 0.0, -6.011], [0.0, 5.667, -6.011], [4.007, 0.0, -6.011], [4.007, 5.667, -6.011], [0.0, 9.918, -4.007], [0.0, 4.25, -4.007], [4.007, 9.918, -4.007], [4.007, 4.25, -4.007], [2.004, 2.834, -4.007], [2.004, 8.501, -4.007], [6.011, 2.834, -4.007], [6.011, 8.501, -4.007], [2.004, 1.417, -2.004], [2.004, 7.084, -2.004], [6.011, 1.417, -2.004], [6.011, 7.084, -2.004], [4.007, 5.667, -2.004], [4.007, 0.0, -2.004], [0.0, 5.667, -2.004], [0.0, 0.0, -2.004], [4.007, 4.25, 0.0], [4.007, 9.918, 0.0], [0.0, 4.25, 0.0], [0.0, 9.918, 0.0], [6.011, 8.501, 0.0], [6.011, 2.834, 0.0], [2.004, 8.501, 0.0], [2.004, 2.834, 0.0], [6.011, 7.084, 2.004], [6.011, 1.417, 2.004], [2.004, 7.084, 2.004], [2.004, 1.417, 2.004], [0.0, 0.0, 2.004], [0.0, 5.667, 2.004], [4.007, 0.0, 2.004], [4.007, 5.667, 2.004], [0.0, 9.918, 4.007], [0.0, 4.25, 4.007], [4.007, 9.918, 4.007], [4.007, 4.25, 4.007], [2.004, 2.834, 4.007], [2.004, 8.501, 4.007], [6.011, 2.834, 4.007], [6.011, 8.501, 4.007], [2.004, 1.417, 6.011], [2.004, 7.084, 6.011], [6.011, 1.417, 6.011], [6.011, 7.084, 6.011], [4.007, 5.667, 6.011], [4.007, 0.0, 6.011], [0.0, 5.667, 6.011], [0.0, 0.0, 6.011], [7.993, 4.17, 7.957], [3.998, 4.249, 8.007], [0.041, 9.928, 8.042], [3.99, 9.947, 8.048], [6.015, 8.591, 7.959], [2.02, 2.812, 8.0], [5.959, 2.791, 8.046], [2.026, 8.436, 8.073], [0.091, 5.833, 9.67], [3.936, 5.814, 9.896], [6.039, 7.101, 9.922], [0.033, 11.336, 10.036], [4.023, 11.327, 10.102], [2.002, 1.444, 10.042], [6.022, 1.381, 10.089], [1.972, 7.167, 10.136], [4.128, 4.188, 11.768], [7.925, 4.28, 11.811], [3.45, 9.731, 11.892], [2.062, 2.962, 11.993], [6.304, 8.05, 12.116], [7.632, 10.197, 12.233], [6.004, 2.541, 12.264], [7.307, 5.545, 13.633], [4.721, 9.079, 13.737], [2.026, 1.337, 13.779], [7.081, 0.554, 13.913], [0.104, 2.683, 14.051], [4.538, 4.511, 14.11], [5.479, 6.837, 14.227], [2.826, 10.529, 14.253], [1.969, 8.278, 14.408], [5.459, 2.338, 14.843], [0.148, 9.898, 14.872], [2.837, 6.11, 14.95], [2.772, 3.198, 15.129], [0.161, 7.004, 15.196], [5.491, 10.75, 15.213], [1.036, 4.699, 15.68], [3.724, 0.959, 15.73], [6.404, 8.529, 15.796], [6.632, 4.723, 15.778], [3.919, 8.518, 15.968], [1.243, 0.953, 15.964], [7.334, 2.461, 16.383], [4.678, 6.252, 16.471], [1.998, 10.051, 16.504], [4.614, 3.387, 16.869], [1.991, 7.159, 16.947], [7.317, 10.981, 16.895], [1.972, 2.578, 17.542], [7.329, 6.338, 17.497], [4.662, 10.139, 17.587], [2.793, 4.859, 17.552], [0.14, 8.681, 17.522], [5.473, 1.121, 17.521], [0.122, 4.139, 18.171], [5.492, 7.915, 18.248], [2.808, 0.374, 18.244], [5.464, 5.074, 18.464], [2.797, 8.852, 18.56], [0.118, 1.309, 18.562], [3.915, 2.811, 19.215], [1.184, 6.59, 19.206], [6.561, 10.37, 19.203], [6.348, 2.823, 19.188], [3.671, 6.574, 19.207], [1.0, 10.377, 19.215], [7.34, 8.124, 19.822], [4.671, 0.572, 19.82], [1.98, 4.351, 19.814], [7.324, 5.283, 20.249], [4.658, 9.055, 20.268], [1.971, 1.522, 20.258], [4.652, 4.431, 20.884], [1.973, 8.219, 20.886], [7.327, 0.671, 20.889], [5.472, 6.716, 20.866], [2.802, 10.536, 20.867], [0.118, 3.028, 20.857], [2.795, 6.03, 21.54], [0.137, 9.796, 21.554], [5.492, 2.245, 21.586], [0.111, 6.96, 21.88], [5.469, 10.744, 21.845], [2.79, 3.204, 21.844], [6.562, 4.687, 22.572], [3.911, 8.459, 22.532], [1.196, 0.945, 22.497], [0.977, 4.671, 22.592], [6.315, 8.466, 22.547], [3.646, 0.921, 22.531], [2.002, 10.043, 23.124], [7.374, 2.472, 23.174], [4.626, 6.234, 23.17]]}, "structure_relaxed_in_r2scan": {"lattice_angstrom": [[8.015, 0.0, 0.0], [0.0, 11.334, 0.0], [0.641, 0.465, 39.714]], "species": ["Si", "Si", "Si", "Rh", "Rh", "Rh", "Si", "Si", "Si", "Rh", "Rh", "Rh", "Rh", "Rh", "Rh", "Si", "Si", "Si", "Rh", "Rh", "Rh", "Si", "Si", "Se", "Se", "Zn", "Zn", "Se", "Se", "Se", "Se", "Se", "Se", "Zn", "Zn", "Zn", "Zn", "Zn", "Zn", "Zn", "Zn", "Se", "Se", "Se", "Se", "Se", "Se", "Se", "Se", "Zn", "Zn", "Zn", "Zn", "Se", "Se", "Se", "Se", "Zn", "Zn", "Zn", "Zn", "Se", "Se", "Se", "Se", "Zn", "Zn", "Zn", "Zn", "Se", "Se", "Se", "Se", "Zn", "Zn", "Zn", "Zn", "Se", "Se", "Se", "Se", "Zn", "Zn", "Zn", "Zn", "Se", "Se", "Se", "Se", "Zn", "Zn", "Zn", "Zn", "Se", "Se", "Se", "Se", "Zn", "Zn", "Zn", "Zn", "Se", "Se", "Se", "Se", "Zn", "Zn", "Zn", "Zn", "Zn", "Zn", "Se", "Zn", "Zn", "Se", "Se", "Se", "Se", "Se", "Se", "Zn", "Zn", "Se", "Zn", "Si", "Si", "Si", "Si", "Rh", "Si", "Rh", "Rh", "Si", "Rh", "Rh", "Rh", "Rh", "Rh", "Rh", "Si", "Si", "Si", "Rh", "Rh", "Rh", "Si", "Si", "Si", "Si", "Si", "Si", "Si", "Si", "Si", "Rh", "Rh", "Rh", "Rh", "Rh", "Rh", "Rh", "Rh", "Rh", "Rh", "Rh", "Rh", "Si", "Si", "Si", "Si", "Si", "Si", "Si", "Si", "Si", "Si", "Si", "Si", "Rh", "Rh", "Rh", "Rh", "Rh", "Rh", "Rh", "Rh", "Rh", "Rh", "Rh", "Rh", "Si", "Si", "Si", "Si", "Si", "Si"], "cartesian_positions_angstrom": [[3.987, 2.898, -16.134], [1.318, 6.67, -16.078], [6.654, 10.415, -16.051], [2.131, 4.391, -15.514], [7.426, 8.171, -15.508], [4.797, 0.559, -15.483], [6.663, 5.806, -15.43], [4.062, 9.563, -15.295], [1.324, 2.117, -15.258], [2.163, 11.273, -14.841], [7.499, 3.644, -14.752], [4.784, 7.353, -14.771], [4.779, 4.579, -14.625], [2.081, 8.398, -14.606], [7.451, 0.776, -14.611], [0.438, 9.99, -13.887], [5.792, 2.238, -13.889], [2.938, 6.059, -13.862], [0.492, 6.13, -13.789], [3.46, 2.361, -13.775], [5.997, 9.73, -13.633], [3.826, 11.486, -13.258], [6.605, 7.462, -13.284], [3.856, 4.44, -12.255], [8.008, 4.324, -12.159], [1.486, 7.9, -12.145], [1.841, 2.842, -11.859], [4.188, 9.867, -11.757], [7.839, 9.779, -11.657], [6.002, 7.098, -10.204], [6.06, 1.652, -10.168], [2.053, 1.391, -9.949], [1.978, 7.003, -9.953], [7.909, 5.625, -9.996], [4.07, 5.748, -9.866], [4.237, 11.475, -9.874], [7.93, 0.206, -9.86], [6.014, 8.426, -8.102], [6.029, 2.785, -8.05], [1.992, 2.856, -7.993], [1.999, 8.536, -8.016], [7.989, 9.913, -8.01], [4.021, 4.223, -7.996], [8.004, 4.241, -7.996], [4.035, 9.906, -7.996], [6.011, 7.084, -6.011], [6.011, 1.417, -6.011], [2.004, 7.084, -6.011], [2.004, 1.417, -6.011], [0.0, 0.0, -6.011], [0.0, 5.667, -6.011], [4.007, 0.0, -6.011], [4.007, 5.667, -6.011], [0.0, 9.918, -4.007], [0.0, 4.25, -4.007], [4.007, 9.918, -4.007], [4.007, 4.25, -4.007], [2.004, 2.834, -4.007], [2.004, 8.501, -4.007], [6.011, 2.834, -4.007], [6.011, 8.501, -4.007], [2.004, 1.417, -2.004], [2.004, 7.084, -2.004], [6.011, 1.417, -2.004], [6.011, 7.084, -2.004], [4.007, 5.667, -2.004], [4.007, 0.0, -2.004], [0.0, 5.667, -2.004], [0.0, 0.0, -2.004], [4.007, 4.25, 0.0], [4.007, 9.918, 0.0], [0.0, 4.25, 0.0], [0.0, 9.918, 0.0], [6.011, 8.501, 0.0], [6.011, 2.834, 0.0], [2.004, 8.501, 0.0], [2.004, 2.834, 0.0], [6.011, 7.084, 2.004], [6.011, 1.417, 2.004], [2.004, 7.084, 2.004], [2.004, 1.417, 2.004], [0.0, 0.0, 2.004], [0.0, 5.667, 2.004], [4.007, 0.0, 2.004], [4.007, 5.667, 2.004], [0.0, 9.918, 4.007], [0.0, 4.25, 4.007], [4.007, 9.918, 4.007], [4.007, 4.25, 4.007], [2.004, 2.834, 4.007], [2.004, 8.501, 4.007], [6.011, 2.834, 4.007], [6.011, 8.501, 4.007], [2.004, 1.417, 6.011], [2.004, 7.084, 6.011], [6.011, 1.417, 6.011], [6.011, 7.084, 6.011], [4.007, 5.667, 6.011], [4.007, 0.0, 6.011], [0.0, 5.667, 6.011], [0.0, 0.0, 6.011], [7.987, 4.176, 7.954], [3.984, 4.248, 8.0], [0.034, 9.932, 8.037], [3.981, 9.953, 8.039], [6.007, 8.599, 7.963], [2.006, 2.814, 8.008], [5.951, 2.804, 8.047], [2.02, 8.44, 8.077], [0.077, 5.821, 9.689], [3.905, 5.805, 9.904], [6.013, 7.082, 9.898], [0.02, 11.338, 10.04], [4.014, 11.361, 10.085], [1.982, 1.46, 10.057], [6.016, 1.398, 10.082], [1.957, 7.172, 10.135], [4.114, 4.166, 11.759], [7.926, 4.293, 11.844], [3.481, 9.744, 11.848], [2.028, 2.958, 12.05], [6.228, 8.046, 12.074], [7.639, 10.127, 12.197], [5.994, 2.506, 12.295], [7.31, 5.579, 13.645], [4.728, 9.067, 13.724], [2.02, 1.283, 13.796], [7.087, 0.5, 13.898], [0.086, 2.606, 14.042], [4.51, 4.488, 14.12], [5.482, 6.833, 14.236], [2.862, 10.499, 14.283], [1.956, 8.226, 14.37], [5.464, 2.315, 14.847], [0.146, 9.89, 14.872], [2.832, 6.095, 14.945], [2.776, 3.157, 15.154], [0.186, 6.972, 15.228], [5.501, 10.717, 15.227], [1.045, 4.662, 15.737], [3.732, 0.938, 15.796], [6.42, 8.502, 15.815], [6.614, 4.7, 15.769], [3.914, 8.482, 15.956], [1.231, 0.941, 15.974], [7.35, 2.448, 16.405], [4.682, 6.214, 16.484], [2.007, 10.024, 16.509], [4.643, 3.374, 16.877], [2.015, 7.13, 16.968], [7.349, 10.966, 16.903], [1.983, 2.569, 17.544], [7.338, 6.318, 17.507], [4.665, 10.118, 17.594], [2.829, 4.863, 17.556], [0.162, 8.663, 17.526], [5.501, 1.11, 17.513], [0.144, 4.118, 18.157], [5.507, 7.895, 18.211], [2.827, 0.34, 18.22], [5.493, 5.05, 18.525], [2.821, 8.828, 18.577], [0.142, 1.291, 18.599], [3.905, 2.782, 19.203], [1.184, 6.574, 19.22], [6.568, 10.358, 19.202], [6.37, 2.809, 19.209], [3.688, 6.569, 19.215], [1.021, 10.359, 19.221], [7.352, 8.113, 19.83], [4.695, 0.56, 19.826], [2.0, 4.34, 19.82], [7.337, 5.276, 20.26], [4.678, 9.055, 20.284], [1.996, 1.503, 20.271], [4.667, 4.431, 20.87], [1.99, 8.207, 20.896], [7.347, 0.659, 20.894], [5.495, 6.777, 20.88], [2.833, 10.547, 20.878], [0.156, 3.017, 20.885], [2.823, 6.005, 21.521], [0.161, 9.785, 21.546], [5.518, 2.225, 21.552], [0.139, 6.939, 21.932], [5.494, 10.736, 21.902], [2.818, 3.186, 21.876], [6.54, 4.673, 22.546], [3.897, 8.459, 22.564], [1.24, 0.927, 22.534], [1.003, 4.677, 22.6], [6.331, 8.478, 22.557], [3.681, 0.917, 22.54], [2.02, 10.033, 23.153], [7.396, 2.475, 23.174], [4.631, 6.237, 23.172]]}}, {"contact_face": "(110)", "contact_strains_percent": [-1.2, -1.2], "area_angstrom2": 90.8, "formula": "Rh48Se52Si48Zn51", "electron_barrier_eV": 0.95, "hole_barrier_eV": 1.34, "interface_energy_J_per_m2": 1.61, "rough_electron_barriers_at_the_semiconductors_upper_and_lower_faces_from_the_field_in_its_middle_eV": [1.16, 0.74], "k_mesh": [4, 2, 1], "largest_force_eV_per_angstrom": 0.114, "relaxation_settled": true, "thickest_mixed_layer_angstrom": 0.0, "contact_atoms": 96, "contact_atoms_over_3.6_angstrom_from_the_semiconductors": 73, "structure_from_the_learned_potential": {"lattice_angstrom": [[8.015, 0.0, 0.0], [0.0, 11.334, 0.0], [-1.427, 4.787, 40.281]], "species": ["Si", "Si", "Si", "Rh", "Rh", "Rh", "Si", "Si", "Si", "Rh", "Rh", "Rh", "Rh", "Rh", "Rh", "Si", "Rh", "Si", "Rh", "Rh", "Si", "Si", "Si", "Si", "Zn", "Zn", "Se", "Zn", "Se", "Zn", "Se", "Se", "Se", "Se", "Zn", "Se", "Se", "Zn", "Zn", "Zn", "Zn", "Zn", "Zn", "Zn", "Se", "Se", "Se", "Se", "Se", "Se", "Se", "Se", "Zn", "Zn", "Zn", "Zn", "Se", "Se", "Se", "Se", "Zn", "Zn", "Zn", "Zn", "Se", "Se", "Se", "Se", "Zn", "Zn", "Zn", "Zn", "Se", "Se", "Se", "Se", "Zn", "Zn", "Zn", "Zn", "Se", "Se", "Se", "Se", "Zn", "Zn", "Zn", "Zn", "Se", "Se", "Se", "Se", "Zn", "Zn", "Zn", "Zn", "Se", "Se", "Se", "Se", "Zn", "Zn", "Zn", "Zn", "Se", "Se", "Se", "Se", "Zn", "Zn", "Zn", "Zn", "Zn", "Zn", "Zn", "Se", "Se", "Zn", "Se", "Se", "Se", "Se", "Zn", "Zn", "Se", "Se", "Zn", "Si", "Si", "Si", "Si", "Si", "Rh", "Rh", "Rh", "Si", "Rh", "Rh", "Rh", "Rh", "Rh", "Rh", "Si", "Si", "Si", "Rh", "Rh", "Rh", "Si", "Si", "Si", "Si", "Si", "Si", "Si", "Si", "Si", "Rh", "Rh", "Rh", "Rh", "Rh", "Rh", "Rh", "Rh", "Rh", "Rh", "Rh", "Rh", "Si", "Si", "Si", "Si", "Si", "Si", "Si", "Si", "Si", "Si", "Si", "Si", "Rh", "Rh", "Rh", "Rh", "Rh", "Rh", "Rh", "Rh", "Rh", "Rh", "Rh", "Rh", "Si", "Si", "Si", "Si", "Si", "Si"], "cartesian_positions_angstrom": [[2.115, 4.361, -16.633], [4.76, 0.549, -16.592], [7.485, 8.152, -16.601], [1.336, 6.702, -16.103], [3.995, 2.871, -16.083], [6.615, 10.427, -16.03], [7.48, 1.468, -15.935], [4.812, 5.234, -15.917], [2.129, 9.03, -15.799], [3.97, 7.397, -15.37], [6.644, 3.65, -15.375], [1.252, 11.212, -15.321], [6.744, 6.404, -15.084], [1.357, 2.664, -15.041], [3.983, 10.256, -14.885], [5.78, 8.596, -14.527], [2.768, 4.973, -14.402], [3.085, 1.171, -14.342], [5.572, 1.224, -14.341], [0.156, 8.746, -14.335], [0.348, 4.826, -14.183], [4.832, 3.443, -13.931], [2.064, 7.152, -13.91], [7.45, 11.167, -13.838], [1.943, 2.598, -12.42], [6.415, 2.211, -12.201], [3.947, 9.889, -12.16], [5.984, 8.468, -12.045], [3.784, 4.307, -12.067], [1.939, 8.53, -11.965], [7.992, 4.12, -11.886], [7.94, 10.0, -11.755], [2.031, 1.451, -10.132], [6.043, 7.069, -10.062], [3.971, 11.29, -10.128], [1.97, 7.083, -9.99], [5.969, 1.39, -9.962], [4.018, 5.76, -9.973], [0.011, 5.626, -9.956], [0.03, 11.49, -9.765], [2.021, 2.802, -8.05], [5.988, 8.493, -8.021], [5.992, 2.855, -7.986], [2.03, 8.499, -7.982], [4.005, 9.929, -8.062], [3.996, 4.264, -8.046], [0.007, 4.214, -7.986], [8.02, 9.88, -7.97], [6.011, 7.084, -6.011], [6.011, 1.417, -6.011], [2.004, 7.084, -6.011], [2.004, 1.417, -6.011], [0.0, 0.0, -6.011], [0.0, 5.667, -6.011], [4.007, 0.0, -6.011], [4.007, 5.667, -6.011], [0.0, 9.918, -4.007], [0.0, 4.25, -4.007], [4.007, 9.918, -4.007], [4.007, 4.25, -4.007], [2.004, 2.834, -4.007], [2.004, 8.501, -4.007], [6.011, 2.834, -4.007], [6.011, 8.501, -4.007], [2.004, 1.417, -2.004], [2.004, 7.084, -2.004], [6.011, 1.417, -2.004], [6.011, 7.084, -2.004], [4.007, 5.667, -2.004], [4.007, 0.0, -2.004], [0.0, 5.667, -2.004], [0.0, 0.0, -2.004], [4.007, 4.25, 0.0], [4.007, 9.918, 0.0], [0.0, 4.25, 0.0], [0.0, 9.918, 0.0], [6.011, 8.501, 0.0], [6.011, 2.834, 0.0], [2.004, 8.501, 0.0], [2.004, 2.834, 0.0], [6.011, 7.084, 2.004], [6.011, 1.417, 2.004], [2.004, 7.084, 2.004], [2.004, 1.417, 2.004], [0.0, 0.0, 2.004], [0.0, 5.667, 2.004], [4.007, 0.0, 2.004], [4.007, 5.667, 2.004], [0.0, 9.918, 4.007], [0.0, 4.25, 4.007], [4.007, 9.918, 4.007], [4.007, 4.25, 4.007], [2.004, 2.834, 4.007], [2.004, 8.501, 4.007], [6.011, 2.834, 4.007], [6.011, 8.501, 4.007], [2.004, 1.417, 6.011], [2.004, 7.084, 6.011], [6.011, 1.417, 6.011], [6.011, 7.084, 6.011], [4.007, 5.667, 6.011], [4.007, 0.0, 6.011], [0.0, 5.667, 6.011], [0.0, 0.0, 6.011], [4.013, 9.906, 7.984], [4.022, 4.231, 8.013], [7.996, 4.243, 8.028], [-0.005, 9.934, 8.053], [1.999, 2.875, 7.964], [6.025, 8.526, 7.97], [1.986, 8.461, 8.062], [6.019, 2.781, 8.081], [0.109, 5.841, 9.859], [3.875, 5.853, 9.846], [4.103, 11.367, 9.934], [1.98, 1.286, 9.855], [5.991, 7.102, 9.951], [7.994, 11.221, 10.157], [1.98, 7.254, 10.148], [6.071, 1.442, 10.209], [3.907, 4.267, 11.746], [3.753, 9.861, 11.823], [5.94, 8.615, 11.859], [2.407, 2.353, 11.888], [7.729, 4.457, 12.06], [0.06, 9.756, 12.242], [5.831, 2.736, 12.383], [3.266, 11.135, 13.748], [0.767, 3.411, 13.796], [5.985, 7.214, 13.813], [3.526, 4.358, 14.12], [0.797, 8.079, 14.157], [7.909, 5.887, 14.24], [5.15, 9.675, 14.261], [2.568, 2.016, 14.318], [6.047, 0.577, 14.342], [7.832, 10.261, 14.826], [5.215, 2.691, 14.932], [2.572, 6.429, 14.972], [2.494, 9.372, 15.228], [7.88, 1.812, 15.256], [5.226, 5.583, 15.287], [6.986, 4.069, 15.782], [4.295, 7.859, 15.792], [1.596, 0.247, 15.774], [1.446, 4.05, 15.974], [6.795, 7.841, 15.971], [4.082, 0.29, 16.022], [0.692, 6.3, 16.497], [5.999, 10.072, 16.49], [3.371, 2.54, 16.577], [6.034, 1.605, 16.973], [0.684, 9.143, 16.913], [3.376, 5.391, 16.976], [0.68, 2.419, 17.592], [3.342, 9.983, 17.602], [6.033, 6.201, 17.6], [7.872, 11.4, 17.53], [2.527, 7.679, 17.601], [5.208, 3.872, 17.601], [2.515, 0.864, 18.308], [5.199, 8.416, 18.251], [7.87, 4.635, 18.277], [5.213, 11.25, 18.608], [7.884, 7.467, 18.606], [2.536, 3.707, 18.614], [6.811, 2.176, 19.249], [1.442, 9.743, 19.249], [4.146, 5.963, 19.27], [4.333, 2.18, 19.277], [7.004, 9.729, 19.245], [1.669, 5.961, 19.261], [3.344, 8.2, 19.87], [6.023, 4.416, 19.885], [0.662, 0.648, 19.861], [3.349, 11.042, 20.313], [6.033, 7.255, 20.307], [0.677, 3.498, 20.336], [6.02, 0.542, 20.924], [0.688, 8.097, 20.92], [3.364, 4.322, 20.938], [5.197, 9.534, 20.915], [7.884, 5.762, 20.949], [2.525, 2.026, 20.949], [7.863, 10.31, 21.567], [2.535, 6.504, 21.587], [5.19, 2.746, 21.601], [2.527, 9.361, 21.91], [5.219, 5.58, 21.943], [7.866, 1.823, 21.9], [4.134, 0.292, 22.571], [6.821, 7.856, 22.591], [1.473, 4.055, 22.672], [1.674, 0.306, 22.568], [4.351, 7.842, 22.566], [7.015, 4.062, 22.632], [0.674, 6.302, 23.232], [3.319, 2.526, 23.266], [6.017, 10.09, 23.2]]}, "structure_relaxed_in_r2scan": {"lattice_angstrom": [[8.015, 0.0, 0.0], [0.0, 11.334, 0.0], [-1.434, 4.789, 40.292]], "species": ["Si", "Si", "Si", "Rh", "Rh", "Rh", "Si", "Si", "Si", "Rh", "Rh", "Rh", "Rh", "Rh", "Rh", "Si", "Rh", "Si", "Rh", "Rh", "Si", "Si", "Si", "Si", "Zn", "Zn", "Se", "Zn", "Se", "Zn", "Se", "Se", "Se", "Se", "Zn", "Se", "Se", "Zn", "Zn", "Zn", "Zn", "Zn", "Zn", "Zn", "Se", "Se", "Se", "Se", "Se", "Se", "Se", "Se", "Zn", "Zn", "Zn", "Zn", "Se", "Se", "Se", "Se", "Zn", "Zn", "Zn", "Zn", "Se", "Se", "Se", "Se", "Zn", "Zn", "Zn", "Zn", "Se", "Se", "Se", "Se", "Zn", "Zn", "Zn", "Zn", "Se", "Se", "Se", "Se", "Zn", "Zn", "Zn", "Zn", "Se", "Se", "Se", "Se", "Zn", "Zn", "Zn", "Zn", "Se", "Se", "Se", "Se", "Zn", "Zn", "Zn", "Zn", "Se", "Se", "Se", "Se", "Zn", "Zn", "Zn", "Zn", "Zn", "Zn", "Zn", "Se", "Se", "Zn", "Se", "Se", "Se", "Se", "Zn", "Zn", "Se", "Se", "Zn", "Si", "Si", "Si", "Si", "Si", "Rh", "Rh", "Rh", "Si", "Rh", "Rh", "Rh", "Rh", "Rh", "Rh", "Si", "Si", "Si", "Rh", "Rh", "Rh", "Si", "Si", "Si", "Si", "Si", "Si", "Si", "Si", "Si", "Rh", "Rh", "Rh", "Rh", "Rh", "Rh", "Rh", "Rh", "Rh", "Rh", "Rh", "Rh", "Si", "Si", "Si", "Si", "Si", "Si", "Si", "Si", "Si", "Si", "Si", "Si", "Rh", "Rh", "Rh", "Rh", "Rh", "Rh", "Rh", "Rh", "Rh", "Rh", "Rh", "Rh", "Si", "Si", "Si", "Si", "Si", "Si"], "cartesian_positions_angstrom": [[2.116, 4.343, -16.641], [4.766, 0.553, -16.614], [7.488, 8.147, -16.609], [1.332, 6.653, -16.107], [3.988, 2.861, -16.057], [6.61, 10.451, -16.034], [7.487, 1.469, -15.95], [4.807, 5.225, -15.965], [2.107, 9.02, -15.841], [3.957, 7.376, -15.406], [6.639, 3.65, -15.388], [1.252, 11.208, -15.31], [6.734, 6.399, -15.082], [1.364, 2.648, -14.997], [3.995, 10.205, -14.923], [5.789, 8.576, -14.561], [2.767, 4.97, -14.412], [3.092, 1.12, -14.361], [5.567, 1.22, -14.346], [0.156, 8.741, -14.365], [0.341, 4.81, -14.182], [4.84, 3.439, -13.93], [2.075, 7.158, -13.902], [7.429, 11.11, -13.825], [1.935, 2.616, -12.419], [6.405, 2.196, -12.214], [3.946, 9.901, -12.146], [5.991, 8.504, -12.051], [3.777, 4.312, -12.061], [1.932, 8.544, -11.996], [7.98, 4.118, -11.877], [7.946, 10.023, -11.71], [2.033, 1.455, -10.112], [6.041, 7.078, -10.065], [3.976, 11.289, -10.13], [1.972, 7.093, -9.988], [5.963, 1.411, -9.957], [4.015, 5.766, -9.987], [0.015, 5.639, -9.96], [0.022, 11.499, -9.756], [2.028, 2.81, -8.059], [5.988, 8.498, -8.029], [5.992, 2.869, -7.992], [2.029, 8.504, -7.992], [4.008, 9.931, -8.05], [3.999, 4.277, -8.038], [0.01, 4.223, -7.982], [8.018, 9.885, -7.953], [6.011, 7.084, -6.011], [6.011, 1.417, -6.011], [2.004, 7.084, -6.011], [2.004, 1.417, -6.011], [0.0, 0.0, -6.011], [0.0, 5.667, -6.011], [4.007, 0.0, -6.011], [4.007, 5.667, -6.011], [0.0, 9.918, -4.007], [0.0, 4.25, -4.007], [4.007, 9.918, -4.007], [4.007, 4.25, -4.007], [2.004, 2.834, -4.007], [2.004, 8.501, -4.007], [6.011, 2.834, -4.007], [6.011, 8.501, -4.007], [2.004, 1.417, -2.004], [2.004, 7.084, -2.004], [6.011, 1.417, -2.004], [6.011, 7.084, -2.004], [4.007, 5.667, -2.004], [4.007, 0.0, -2.004], [0.0, 5.667, -2.004], [0.0, 0.0, -2.004], [4.007, 4.25, 0.0], [4.007, 9.918, 0.0], [0.0, 4.25, 0.0], [0.0, 9.918, 0.0], [6.011, 8.501, 0.0], [6.011, 2.834, 0.0], [2.004, 8.501, 0.0], [2.004, 2.834, 0.0], [6.011, 7.084, 2.004], [6.011, 1.417, 2.004], [2.004, 7.084, 2.004], [2.004, 1.417, 2.004], [0.0, 0.0, 2.004], [0.0, 5.667, 2.004], [4.007, 0.0, 2.004], [4.007, 5.667, 2.004], [0.0, 9.918, 4.007], [0.0, 4.25, 4.007], [4.007, 9.918, 4.007], [4.007, 4.25, 4.007], [2.004, 2.834, 4.007], [2.004, 8.501, 4.007], [6.011, 2.834, 4.007], [6.011, 8.501, 4.007], [2.004, 1.417, 6.011], [2.004, 7.084, 6.011], [6.011, 1.417, 6.011], [6.011, 7.084, 6.011], [4.007, 5.667, 6.011], [4.007, 0.0, 6.011], [0.0, 5.667, 6.011], [0.0, 0.0, 6.011], [4.007, 9.902, 7.97], [4.02, 4.242, 8.001], [7.991, 4.252, 8.023], [-0.007, 9.938, 8.041], [1.996, 2.886, 7.976], [6.024, 8.532, 7.984], [1.98, 8.466, 8.07], [6.012, 2.789, 8.088], [0.094, 5.853, 9.862], [3.882, 5.857, 9.857], [4.085, 11.364, 9.929], [1.963, 1.296, 9.841], [5.987, 7.118, 9.976], [7.967, 11.234, 10.162], [1.977, 7.246, 10.141], [6.046, 1.446, 10.183], [3.908, 4.249, 11.741], [3.707, 9.851, 11.8], [5.929, 8.683, 11.874], [2.398, 2.31, 11.903], [7.721, 4.439, 12.06], [0.053, 9.769, 12.173], [5.825, 2.711, 12.395], [3.262, 11.13, 13.74], [0.78, 3.391, 13.776], [5.956, 7.221, 13.814], [3.534, 4.388, 14.102], [0.825, 8.05, 14.209], [7.89, 5.891, 14.262], [5.167, 9.719, 14.292], [2.556, 1.994, 14.33], [6.077, 0.607, 14.272], [7.856, 10.238, 14.797], [5.206, 2.682, 14.92], [2.585, 6.419, 14.981], [2.502, 9.386, 15.245], [7.864, 1.819, 15.251], [5.225, 5.585, 15.29], [6.976, 4.079, 15.827], [4.3, 7.867, 15.812], [1.596, 0.252, 15.796], [1.443, 4.044, 15.954], [6.816, 7.821, 15.976], [4.103, 0.296, 16.009], [0.702, 6.301, 16.512], [6.006, 10.067, 16.506], [3.361, 2.543, 16.572], [6.014, 1.604, 16.971], [0.671, 9.136, 16.917], [3.369, 5.39, 16.977], [0.689, 2.418, 17.596], [3.355, 9.981, 17.604], [6.037, 6.193, 17.604], [7.866, 11.405, 17.506], [2.522, 7.676, 17.597], [5.196, 3.86, 17.592], [2.516, 0.862, 18.288], [5.203, 8.421, 18.235], [7.869, 4.64, 18.246], [5.208, 11.25, 18.624], [7.881, 7.466, 18.626], [2.524, 3.706, 18.636], [6.823, 2.175, 19.251], [1.45, 9.74, 19.239], [4.144, 5.964, 19.257], [4.331, 2.176, 19.275], [7.002, 9.732, 19.244], [1.662, 5.957, 19.271], [3.342, 8.196, 19.87], [6.023, 4.416, 19.879], [0.658, 0.646, 19.858], [3.354, 11.035, 20.321], [6.029, 7.247, 20.315], [0.668, 3.49, 20.34], [6.026, 0.541, 20.918], [0.693, 8.089, 20.923], [3.355, 4.324, 20.939], [5.195, 9.515, 20.931], [7.876, 5.744, 20.951], [2.512, 1.999, 20.963], [7.866, 10.305, 21.554], [2.526, 6.515, 21.589], [5.177, 2.747, 21.602], [2.532, 9.364, 21.945], [5.212, 5.576, 21.944], [7.857, 1.821, 21.944], [4.155, 0.298, 22.589], [6.832, 7.837, 22.613], [1.459, 4.056, 22.675], [1.671, 0.286, 22.566], [4.349, 7.824, 22.571], [7.003, 4.057, 22.627], [0.671, 6.296, 23.25], [3.314, 2.534, 23.26], [6.011, 10.082, 23.2]]}}, {"contact_face": "(110)", "contact_strains_percent": [4.8, 4.8], "area_angstrom2": 68.1, "formula": "Rh30Se39Si28Zn39", "electron_barrier_eV": 1.02, "hole_barrier_eV": 1.27, "interface_energy_J_per_m2": 1.65, "rough_electron_barriers_at_the_semiconductors_upper_and_lower_faces_from_the_field_in_its_middle_eV": [1.13, 0.91], "k_mesh": [4, 4, 1], "largest_force_eV_per_angstrom": 0.108, "relaxation_settled": true, "thickest_mixed_layer_angstrom": 0.0, "contact_atoms": 58, "contact_atoms_over_3.6_angstrom_from_the_semiconductors": 36, "structure_from_the_learned_potential": {"lattice_angstrom": [[4.007, 5.667, 0.0], [-8.015, 5.667, 0.0], [-0.226, 1.47, 38.25]], "species": ["Rh", "Rh", "Si", "Si", "Si", "Si", "Si", "Si", "Si", "Rh", "Rh", "Si", "Rh", "Rh", "Rh", "Rh", "Si", "Zn", "Zn", "Se", "Se", "Zn", "Se", "Se", "Zn", "Se", "Se", "Zn", "Zn", "Zn", "Zn", "Zn", "Se", "Se", "Se", "Se", "Se", "Se", "Zn", "Zn", "Zn", "Se", "Se", "Se", "Zn", "Zn", "Zn", "Se", "Se", "Se", "Zn", "Zn", "Zn", "Se", "Se", "Se", "Zn", "Zn", "Zn", "Se", "Se", "Se", "Zn", "Zn", "Zn", "Se", "Se", "Se", "Zn", "Zn", "Zn", "Se", "Se", "Se", "Zn", "Zn", "Zn", "Se", "Se", "Se", "Zn", "Zn", "Zn", "Zn", "Zn", "Zn", "Se", "Se", "Se", "Zn", "Se", "Se", "Se", "Zn", "Zn", "Si", "Rh", "Rh", "Si", "Si", "Rh", "Rh", "Rh", "Rh", "Si", "Si", "Rh", "Rh", "Si", "Si", "Si", "Si", "Si", "Si", "Rh", "Rh", "Rh", "Rh", "Rh", "Rh", "Rh", "Rh", "Si", "Si", "Si", "Si", "Si", "Si", "Si", "Si", "Rh", "Rh", "Rh", "Rh", "Rh", "Rh"], "cartesian_positions_angstrom": [[2.788, 5.829, -16.331], [-1.387, 8.656, -16.322], [-3.657, 7.876, -16.266], [0.283, 5.105, -16.158], [-6.766, 5.004, -15.75], [-2.63, 2.106, -15.542], [0.41, 1.998, -15.278], [-3.641, 5.186, -15.182], [2.739, 4.071, -14.636], [-5.33, 7.261, -14.632], [-1.441, 4.754, -14.494], [-1.399, 7.058, -14.455], [1.171, 5.797, -14.075], [-2.913, 8.908, -14.028], [-3.921, 3.172, -13.91], [-7.783, 5.917, -13.769], [-5.468, 5.195, -13.394], [-1.626, 2.124, -12.86], [-6.363, 8.033, -12.395], [-0.002, 4.323, -12.308], [-4.144, 9.73, -11.893], [-1.97, 8.4, -11.728], [-4.171, 4.376, -11.644], [2.018, 7.12, -10.237], [0.103, 5.581, -10.145], [-6.086, 7.163, -10.037], [-1.938, 6.971, -9.871], [-4.026, 11.375, -9.965], [-4.079, 5.878, -9.706], [-1.965, 2.749, -8.112], [-6.045, 8.532, -7.991], [-1.991, 8.527, -7.965], [-0.011, 4.26, -8.064], [-4.013, 9.91, -8.014], [-3.981, 4.214, -7.96], [-2.004, 7.084, -6.011], [-6.011, 7.084, -6.011], [-2.004, 1.417, -6.011], [-4.007, 5.667, -6.011], [-8.014, 5.667, -6.011], [0.0, 5.667, -6.011], [-4.007, 4.25, -4.007], [-4.007, 9.918, -4.007], [0.0, 4.25, -4.007], [-2.004, 8.501, -4.007], [-6.011, 8.501, -4.007], [-2.004, 2.834, -4.007], [-2.004, 7.084, -2.004], [-6.011, 7.084, -2.004], [-2.004, 1.417, -2.004], [-4.007, 5.667, -2.004], [-8.014, 5.667, -2.004], [0.0, 5.667, -2.004], [-4.007, 4.25, 0.0], [-4.007, 9.918, 0.0], [0.0, 4.25, 0.0], [-2.004, 8.501, 0.0], [-6.011, 8.501, 0.0], [-2.004, 2.834, 0.0], [-2.004, 7.084, 2.004], [-6.011, 7.084, 2.004], [-2.004, 1.417, 2.004], [-4.007, 5.667, 2.004], [-8.014, 5.667, 2.004], [0.0, 5.667, 2.004], [-4.007, 4.25, 4.007], [-4.007, 9.918, 4.007], [0.0, 4.25, 4.007], [-2.004, 8.501, 4.007], [-6.011, 8.501, 4.007], [-2.004, 2.834, 4.007], [-2.004, 7.084, 6.011], [-6.011, 7.084, 6.011], [-2.004, 1.417, 6.011], [-4.007, 5.667, 6.011], [-8.014, 5.667, 6.011], [0.0, 5.667, 6.011], [-3.992, 9.897, 7.992], [-4.003, 4.252, 8.014], [-0.022, 4.232, 8.024], [-2.01, 2.817, 7.995], [-6.012, 8.503, 8.026], [-1.995, 8.472, 8.056], [-3.968, 5.852, 9.84], [-3.948, 11.297, 9.986], [-0.085, 5.647, 10.015], [1.982, 6.967, 9.92], [-6.017, 7.134, 10.075], [-1.972, 7.166, 10.164], [-2.152, 2.817, 11.773], [-4.117, 4.339, 11.87], [-3.93, 9.917, 11.966], [-0.149, 4.154, 12.055], [-5.843, 8.352, 12.243], [-2.041, 8.36, 12.51], [1.891, 6.584, 13.546], [-7.925, 5.833, 13.935], [0.368, 8.404, 13.948], [-3.795, 5.489, 13.983], [0.426, 2.521, 14.213], [-1.166, 4.436, 14.592], [-5.332, 7.328, 14.682], [-2.378, 7.272, 14.774], [1.692, 4.585, 14.871], [-3.925, 9.273, 15.238], [-0.087, 6.468, 15.267], [-5.53, 4.47, 15.453], [-1.551, 1.742, 15.646], [-2.956, 3.663, 16.01], [-6.992, 6.281, 16.062], [-3.971, 6.469, 16.497], [0.04, 3.666, 16.548], [2.336, 5.512, 17.118], [-1.659, 8.318, 17.005], [-5.58, 8.808, 17.165], [-1.576, 5.9, 17.12], [-0.054, 1.601, 17.948], [-4.08, 4.422, 17.917], [0.937, 7.29, 18.01], [-3.021, 10.111, 17.904], [0.281, 4.44, 18.777], [-3.656, 7.262, 18.717], [-1.951, 3.66, 18.755], [-5.912, 6.501, 18.722], [-4.832, 9.308, 19.324], [-0.902, 6.475, 19.322], [2.111, 6.411, 19.788], [-1.852, 9.243, 19.756], [0.361, 2.65, 20.365], [-3.656, 5.503, 20.414], [-7.599, 5.836, 20.32], [-3.563, 3.103, 20.444], [1.916, 4.429, 21.154], [-2.111, 7.264, 21.157], [-1.059, 4.526, 21.349], [-5.123, 7.327, 21.162]]}, "structure_relaxed_in_r2scan": {"lattice_angstrom": [[4.007, 5.667, 0.0], [-8.015, 5.667, 0.0], [-0.204, 1.487, 38.212]], "species": ["Rh", "Rh", "Si", "Si", "Si", "Si", "Si", "Si", "Si", "Rh", "Rh", "Si", "Rh", "Rh", "Rh", "Rh", "Si", "Zn", "Zn", "Se", "Se", "Zn", "Se", "Se", "Zn", "Se", "Se", "Zn", "Zn", "Zn", "Zn", "Zn", "Se", "Se", "Se", "Se", "Se", "Se", "Zn", "Zn", "Zn", "Se", "Se", "Se", "Zn", "Zn", "Zn", "Se", "Se", "Se", "Zn", "Zn", "Zn", "Se", "Se", "Se", "Zn", "Zn", "Zn", "Se", "Se", "Se", "Zn", "Zn", "Zn", "Se", "Se", "Se", "Zn", "Zn", "Zn", "Se", "Se", "Se", "Zn", "Zn", "Zn", "Se", "Se", "Se", "Zn", "Zn", "Zn", "Zn", "Zn", "Zn", "Se", "Se", "Se", "Zn", "Se", "Se", "Se", "Zn", "Zn", "Si", "Rh", "Rh", "Si", "Si", "Rh", "Rh", "Rh", "Rh", "Si", "Si", "Rh", "Rh", "Si", "Si", "Si", "Si", "Si", "Si", "Rh", "Rh", "Rh", "Rh", "Rh", "Rh", "Rh", "Rh", "Si", "Si", "Si", "Si", "Si", "Si", "Si", "Si", "Rh", "Rh", "Rh", "Rh", "Rh", "Rh"], "cartesian_positions_angstrom": [[2.832, 5.82, -16.336], [-1.381, 8.637, -16.289], [-3.66, 7.835, -16.266], [0.274, 5.12, -16.178], [-6.777, 4.98, -15.751], [-2.601, 2.093, -15.533], [0.386, 2.015, -15.279], [-3.664, 5.211, -15.159], [2.742, 4.053, -14.67], [-5.344, 7.255, -14.632], [-1.44, 4.775, -14.494], [-1.368, 7.069, -14.386], [1.178, 5.796, -14.11], [-2.93, 8.928, -14.037], [-3.886, 3.162, -13.913], [-7.8, 5.91, -13.776], [-5.461, 5.191, -13.411], [-1.624, 2.102, -12.865], [-6.357, 8.05, -12.405], [-0.012, 4.325, -12.328], [-4.136, 9.747, -11.878], [-1.989, 8.389, -11.735], [-4.194, 4.365, -11.646], [2.02, 7.122, -10.219], [0.106, 5.577, -10.17], [-6.079, 7.179, -10.025], [-1.943, 6.961, -9.87], [-4.012, 11.385, -9.963], [-4.09, 5.871, -9.704], [-1.965, 2.752, -8.118], [-6.046, 8.542, -7.99], [-1.992, 8.525, -7.977], [-0.012, 4.268, -8.061], [-4.007, 9.913, -8.005], [-3.981, 4.212, -7.95], [-2.004, 7.084, -6.011], [-6.011, 7.084, -6.011], [-2.004, 1.417, -6.011], [-4.007, 5.667, -6.011], [-8.014, 5.667, -6.011], [0.0, 5.667, -6.011], [-4.007, 4.25, -4.007], [-4.007, 9.918, -4.007], [0.0, 4.25, -4.007], [-2.004, 8.501, -4.007], [-6.011, 8.501, -4.007], [-2.004, 2.834, -4.007], [-2.004, 7.084, -2.004], [-6.011, 7.084, -2.004], [-2.004, 1.417, -2.004], [-4.007, 5.667, -2.004], [-8.014, 5.667, -2.004], [0.0, 5.667, -2.004], [-4.007, 4.25, 0.0], [-4.007, 9.918, 0.0], [0.0, 4.25, 0.0], [-2.004, 8.501, 0.0], [-6.011, 8.501, 0.0], [-2.004, 2.834, 0.0], [-2.004, 7.084, 2.004], [-6.011, 7.084, 2.004], [-2.004, 1.417, 2.004], [-4.007, 5.667, 2.004], [-8.014, 5.667, 2.004], [0.0, 5.667, 2.004], [-4.007, 4.25, 4.007], [-4.007, 9.918, 4.007], [0.0, 4.25, 4.007], [-2.004, 8.501, 4.007], [-6.011, 8.501, 4.007], [-2.004, 2.834, 4.007], [-2.004, 7.084, 6.011], [-6.011, 7.084, 6.011], [-2.004, 1.417, 6.011], [-4.007, 5.667, 6.011], [-8.014, 5.667, 6.011], [0.0, 5.667, 6.011], [-3.998, 9.902, 7.982], [-4.005, 4.264, 8.012], [-0.022, 4.242, 8.008], [-2.012, 2.832, 7.999], [-6.02, 8.508, 8.037], [-1.998, 8.485, 8.06], [-3.976, 5.871, 9.846], [-3.955, 11.305, 9.987], [-0.113, 5.666, 10.006], [1.968, 6.978, 9.911], [-6.03, 7.147, 10.075], [-1.985, 7.192, 10.147], [-2.136, 2.809, 11.799], [-4.109, 4.351, 11.884], [-3.94, 9.909, 11.954], [-0.166, 4.191, 11.996], [-5.942, 8.458, 12.244], [-2.058, 8.367, 12.554], [1.904, 6.552, 13.61], [-7.93, 5.798, 13.965], [0.38, 8.36, 13.948], [-3.774, 5.489, 13.964], [0.483, 2.514, 14.282], [-1.184, 4.45, 14.551], [-5.312, 7.302, 14.714], [-2.385, 7.266, 14.785], [1.662, 4.588, 14.953], [-3.948, 9.263, 15.259], [-0.106, 6.431, 15.21], [-5.51, 4.457, 15.454], [-1.461, 1.803, 15.682], [-2.952, 3.692, 15.991], [-6.982, 6.299, 16.09], [-3.954, 6.454, 16.498], [0.018, 3.669, 16.557], [2.354, 5.512, 17.116], [-1.626, 8.291, 16.996], [-5.575, 8.787, 17.191], [-1.563, 5.875, 17.093], [-0.053, 1.594, 18.017], [-4.096, 4.421, 17.934], [0.956, 7.299, 17.999], [-3.002, 10.083, 17.868], [0.292, 4.45, 18.773], [-3.629, 7.25, 18.708], [-1.946, 3.664, 18.756], [-5.897, 6.461, 18.724], [-4.791, 9.3, 19.327], [-0.89, 6.484, 19.307], [2.116, 6.374, 19.771], [-1.857, 9.225, 19.746], [0.398, 2.626, 20.335], [-3.661, 5.49, 20.394], [-7.612, 5.719, 20.317], [-3.564, 3.07, 20.444], [1.896, 4.405, 21.144], [-2.132, 7.265, 21.159], [-1.07, 4.562, 21.31], [-5.176, 7.316, 21.111]]}}], "notes_on_the_results": {"notes": ["the search could add or remove atoms at the chemical potentials given, as if from a reservoir, and the interface energy includes what that gained; had the two crystals been their only source, with pure elements left over, the same cells would give 1.80 J/m², or less if those elements reacted in turn", "the calculated gap is 0.2 to 0.4 eV narrower than the measured one"]}, "run_times": ["structure search with the learned potential PET-MAD, 3 runs (136 to 199 atoms): 727 to 973 s each on 16 vCPUs (AMD EPYC).", "r²SCAN relaxation in our DFT code, 3 runs (136 to 199 atoms): 174 to 576 s each on 16 vCPUs (AMD EPYC, Intel Xeon).", "r²SCAN single point in our DFT code (196 atoms): 467 s on 60 vCPUs (AMD EPYC).", "r²SCAN single point in our DFT code (199 atoms): 153 s on 60 vCPUs (AMD EPYC).", "r²SCAN single point in our DFT code (136 atoms): 209 s on 16 vCPUs (AMD EPYC)."]}